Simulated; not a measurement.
{"formula": "Nb2C", "space_group": "Pnma", "property": "relaxed structure and ground state", "method": {"name": "vdW-DF2", "program": "VASP 6.6.1", "in_general": "The crystal is relaxed with density functional theory in VASP, a plane-wave PAW code, using vdW-DF2, a nonlocal van der Waals functional, with spin. DFT starts from a learned potential's guess (PET-MAD or PET-OMat) where that lies near the starting structure, and from the starting structure too where the guess goes far. A few collinear magnetic orders are tried wherever a moment survives, and the relaxation keeps the starting symmetry unless such an order lowers it. All this is at 0 K, for perfectly ordered crystals, without zero-point energy, spin–orbit coupling or a Hubbard U. VASP gives the energies, forces and stresses, and our own optimiser moves the atoms and the cell, with the stress corrected for the finite cutoff.", "caveats": ["This is the form with its C ordered in Pnma. Other orderings have been reported."]}, "structure": {"cell": {"a": 11.188, "b": 3.154, "c": 5.06}, "sites": [["Nb", "4c", 0.0459, 0.25, 0.2473], ["Nb", "4c", 0.2033, 0.25, 0.7351], ["C", "4c", 0.3756, 0.25, 0.4909]], "relaxed_in": "vdW-DF2", "starting_structure": "a calculated one from the Materials Project", "before_relaxation": {"space_group": "Pnma", "cell": {"a": 11.036, "b": 3.106, "c": 4.992}, "sites": [["Nb", "4c", 0.0463, 0.25, 0.2464], ["Nb", "4c", 0.203, 0.25, 0.7335], ["C", "4c", 0.3755, 0.25, 0.4896]]}}, "values": {"volume_Å3_per_atom": 14.88, "density_g_per_cm3": 7.36, "formation_energy_eV_per_atom": -0.405, "band_gap_eV": 0.0, "magnetic_order": "none"}, "notes_on_the_results": {"notes": ["Relaxed Nb₂C: space group Pnma, 12 atoms in the primitive cell, 14.88 Å³ per atom, 7.36 g/cm³", "Neighbours: Nb1 has 3 C (2 at 2.22 and 1 at 2.25 Å) and 12 Nb at 3.03 to 3.22 Å. Nb2 has 3 C (2 at 2.22 and 1 at 2.29 Å) and 12 Nb at 3.03 to 3.22 Å. C has 6 Nb (4 at 2.22, 1 at 2.25 and 1 at 2.29 Å) [CNb₆ octahedron].", "Formation energy: −0.405 eV per atom, from bcc Nb (space group Im-3m) and graphite (space group P6_3/mmc).", "Magnetism: no moments. No lower state came from starting with parallel spins.", "Band gap (vdW-DF2): none, as the valence and conduction bands overlap, by at least 0.58 eV. The density of states at the Fermi level, averaged over about 0.1 eV, is 0.27 per eV per atom."]}, "run_times": {"this_calculation": ["VASP, vdW-DF2 single point, 4 runs (12 atoms): from 75 s (140 k-points, light settings) to 5.4 min (140 k-points, spin-polarised, light settings) on 16 vCPUs, summing to 12 min.", "The learned potential PET-OMat, finite-difference Hessian to precondition DFT's relaxation, 2 runs (12 atoms): 8 to 9 s each on 4 vCPUs (Intel Xeon).", "VASP, vdW-DF2 relaxation, 2 runs (12 atoms): 7.4 min (112 k-points, 5 steps) and 8.5 min (264 k-points, 3 steps) on 16 vCPUs (AMD EPYC).", "VASP, vdW-DF2 single point with band energies (12 atoms, 264 k-points, bands at 601 k-points): 17 min on 16 vCPUs (AMD EPYC).", "Together these used 12 vCPU-hours."]}}